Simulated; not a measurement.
{"formula": "Ca3AcTi4O12", "space_group": "Pm", "property": "orbital make-up of the electronic states", "method": {"name": "r²SCAN+U (U = 1.4 eV on Ti), with Löwdin's projections of the states", "program": "our DFT code", "known_error": "In our tests on eleven compounds of Cr to Ni, VASP's U, which acts on other orbitals than our DFT code's, gave the d states 1 to 9 points more of the valence edge, in one made the lowest empty state another band's, and moved the d states' centre up by up to 0.4 eV and the anion's p down by up to 0.6 in the five where those were compared, while another choice of orbitals often changes a share by 10 to 60% of itself."}, "notes": ["Our DFT code projects the states on free atoms' orbitals, made orthogonal by Löwdin's method, and our own script averages over energy, so counts and shares are approximate.", "A shell's centre is the mean energy of the middle 80% of its filled states, over all its element's atoms, and its marks are the means around their 10% and 90% points. Its count includes its share of the bonds, so a formally empty shell has one too.", "What a shell has below the lowest energy that is counted, as in the 2s bands of N, O and F, is left out, so its count can be short.", "Energies are from the Fermi level, and states are counted down to −12 eV. A shell may have gaps between its marks, so its centre is a mean and needn't be a level. Weight in a distant band can pull a mark far out, and the centre too.", "The U lowers the filled states of the shell that it acts on and raises the empty ones, so these figures depend on its size.", "Densities of states are of both spins, and are converged to about 5%, except beside narrow peaks and in dips. Those at the Fermi level are averaged over about 0.1 eV, so beside a steep edge they take in its tail.", "The rest of the states lies in shells that aren't named, such as most elements' outer s, or in no orbital, as between the atoms. Most metals' empty p shells aren't projected on, so their neighbours' counts and shares take in part of that weight.", "The empty d shell of Ca is projected on for the shares, and not for the counts.", "The d shells of Ca and Ac are wide enough to take in part of the neighbours' states, so their weight in the filled states and at the Fermi level can be too high.", "The f shell of Ac is empty in the free atom, so its count is mixed in from other states, and its weight in the filled states and at the Fermi level depends much on the projection.", "The values leave out spin–orbit coupling.", "The remaining notes are on the crystal's structure and ground state.", "r²SCAN+U can choose the wrong magnetic order, or give one to a crystal that really has none."], "caution": "The crystal's structure or ground state is in some doubt; see the notes after the results.", "values": {"filled_shells": {"Ac 6d": {"electrons_per_atom": 1.1, "centre_eV": -5.94, "lower_mark_eV": -7.2, "upper_mark_eV": -4.2}, "Ac 5f": {"electrons_per_atom": 0.5, "centre_eV": -5.3, "lower_mark_eV": -7.1, "upper_mark_eV": -3.8}, "Ti 3d": {"electrons_per_atom": 2.0, "centre_eV": -5.9, "lower_mark_eV": -7.2, "upper_mark_eV": -1.7}, "O 2p": {"electrons_per_atom": 5.0, "centre_eV": -5.3, "lower_mark_eV": -7.0, "upper_mark_eV": -3.7}}, "states_at_the_fermi_level_per_eV_per_atom": 0.15, "mean_states_per_eV_per_atom_in_ranges_from_the_fermi_level": {"−1.5 to 0 eV": 0.033, "−0.3 to 0 eV": 0.12, "0 to 0.3 eV": 0.24, "0 to 1.5 eV": 0.6}, "shares_at_the_fermi_level_percent": {"Ti 3d": 89, "O 2p": 8, "Ca 3d": 1, "Ac 6d": 1, "Ac 5f": 1, "the rest": 1}, "states_at_the_fermi_level_per_eV_per_atom_of_its_element": {"Ca 3d": 0.013, "Ac 6d": 0.019, "Ac 5f": 0.018, "Ti 3d": 0.67, "O 2p": 0.02}}, "structure": {"cell": {"a": 5.464, "b": 7.781, "c": 5.497, "beta": 90.12}, "sites": [["Ca", "1a", 0, 0, 0], ["Ca", "1a", 0.4892, 0, 0.5081], ["Ca", "1b", 0.4984, 0.5, 0.5718], ["Ac", "1b", 0.9903, 0.5, 0.0591], ["Ti", "2c", 0.4951, 0.2422, 0.0397], ["Ti", "2c", 0.9931, 0.243, 0.538], ["O", "1a", 0.5662, 0, 0.0727], ["O", "1a", 0.9237, 0, 0.5413], ["O", "1b", 0.063, 0.5, 0.5456], ["O", "1b", 0.449, 0.5, 0.0117], ["O", "2c", 0.2049, 0.2165, 0.251], ["O", "2c", 0.2772, 0.2084, 0.7576], ["O", "2c", 0.7052, 0.2907, 0.3282], ["O", "2c", 0.7777, 0.2677, 0.8234]], "relaxed_in": "r²SCAN+U (U = 1.4 eV on Ti)", "starting_structure": "a guess, made by putting other elements into another crystal's structure, and relaxing or resizing it with learned potentials"}, "ground_state": {"method": "r²SCAN+U", "program": "our DFT code", "energy_above_hull_meV_per_atom": 5, "magnetic_order": "ferromagnetic", "kind_of_order_is_decided_in_this_method": false}, "notes_on_the_results": {"notes": ["Within 1.5 eV of the Fermi level the density of states, per eV and atom and averaged over about 0.1 eV, is highest (0.99) at +1.30 eV. Unaveraged, it is under 0.002, as in a gap or a very light band, from about −3.38 to −0.63 eV.", "The remaining notes are on the crystal's structure and ground state.", "The magnetic order is undecided, since the lowest states are too close to rank with confidence.", "The electrons with a U may settle in several states, and this is the lowest that a search found in this cell.", "The ground state's Fermi level lies about 0.7 eV above a gap of about 2.7 eV, with 1 electron between them for every 20 atoms.", "The crystal comes out as a metal with its U, which suits insulators: a U favours moments, and an order of charges or orbitals that would open a gap can be missed."]}, "run_times": {"this_property": ["Our DFT code, r²SCAN+U single point with density of states, 2 runs (20 atoms, 245 k-points, 1,296-point k-mesh for the density of states, spin-polarised): 6.5 to 8.3 min each on 16 vCPUs (Intel Xeon).", "Of these, the runs added for the analysis of the shells (methods run: r²SCAN+U) used 2.2 vCPU-hours.", "Of these, the runs added for the analysis of the Fermi level (methods run: r²SCAN+U) used 1.7 vCPU-hours.", "A calculation may also rest on runs that weren't added for it."]}}